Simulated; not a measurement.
{"formula": "MgZr", "space_group": "P4/nmm", "property": "electric field gradients and quadrupole couplings", "method": {"name": "r²SCAN", "program": "dft", "known_error": "In our tests on 74 crystals, 83 quadrupole couplings of various elements lay typically 10% from the measured ones, and within 25% four times in five, though small ones can be far off."}, "notes": ["The gradients are for atoms at rest. Vzz is the tensor's principal value of largest size. A coupling is the size of eQVzz/h, for the isotope's tabulated quadrupole moment Q (Stone, IAEA, INDC(NDS)-0833, 2021)."], "caution": "Some of these results are doubtful; see the notes after them.", "structure": {"origin_choice": 2, "cell": {"a": 3.083, "c": 9.676}, "sites": [["Mg", "2c", 0.25, 0.25, 0.1236], ["Zr", "2c", 0.25, 0.25, 0.6166]], "relaxed_in": "r²SCAN", "starting_structure": "a calculated one from the Open Quantum Materials Database"}, "values": {"sites": {"Mg": {"Vzz_1e21_V_per_m2": -0.95, "asymmetry": 0.0, "Vzz_axis": "along c", "isotope": "25Mg", "quadrupole_coupling_size_MHz": 4.59, "highest_NQR_line_MHz": 1.38}, "Zr": {"Vzz_1e21_V_per_m2": -1.48, "asymmetry": 0.0, "isotope": "91Zr", "quadrupole_coupling_size_MHz": 6.3, "highest_NQR_line_MHz": 1.89}}}, "ground_state": {"method": "r²SCAN", "program": "dft", "energy_above_hull_meV_per_atom": 0, "magnetic_order": "none"}, "notes_on_the_results": {"notes": ["At Zr, a coarser mesh of k-points may change the gradient by up to a quarter, or by 0.04 × 10²¹ V/m² where it is small."]}, "run_times": {"this_property": ["r²SCAN single point with electric field gradients (4 atoms, 10,368 k-points): 8 s on 16 vCPUs (AMD EPYC).", "r²SCAN single point with electric field gradients (4 atoms, 4,056 k-points): 15 s on 4 vCPUs (AMD EPYC).", "Together these used 3.1 vCPU-minutes."]}}